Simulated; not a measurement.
{"formula": "TaNi2Cu", "space_group": "Pmmn", "property": "plasma frequency and Fermi velocity", "method": {"name": "r²SCAN", "program": "The DFT code and BoltzTraP2 26.3.1", "known_error": "In our tests on 28 metals, its plasma frequencies missed the measured ones by 13% in the median and were mostly too high, most of all in the magnets Fe and FeSn, at 1.7 and 2.6 times the measured."}, "notes": ["BoltzTraP2 interpolated the bands from 2277 irreducible k-points. The sums over the Fermi surface are at 300 K, without spin–orbit coupling. The plasma frequency is Drude's, unscreened. All electrons are taken to have one mean free path λ, which isn't calculated. Correlations that make electrons heavier are left out."], "values": {"plasma_frequency_eV": 3.89, "rms_fermi_velocity_1e5_m_per_s": 3.66, "resistivity_times_mean_free_path_1e-16_ohm_m2": 13.0, "lowest_plasma_frequency_eV": 3.41, "highest_plasma_frequency_eV": 4.41, "resistivity_times_mean_free_path_along_best_axis_1e-16_ohm_m2": 10.3, "resistivity_times_mean_free_path_along_worst_axis_1e-16_ohm_m2": 17.4}, "structure": {"origin_choice": 2, "cell": {"a": 4.293, "b": 5.196, "c": 4.416}, "sites": [["Ta", "2a", 0.25, 0.25, 0.1647], ["Ni", "4e", 0.25, 0.5017, 0.6709], ["Cu", "2b", 0.25, 0.75, 0.1899]], "relaxed_in": "r²SCAN", "starting_structure": "a calculated one from the Alexandria database"}, "ground_state": {"method": "r²SCAN", "program": "dft", "energy_above_hull_meV_per_atom": 33, "magnetic_order": "none"}, "notes_on_the_results": {"notes": ["The plasma frequency is 4.41 eV along b, 3.79 along c and 3.41 along a, with a root mean square of 3.89. On their own k-mesh, these sums have 0.53 states per eV and atom at the Fermi level.", "The resistivity times λ is 10.3 × 10⁻¹⁶ Ω m² along b, 13.3 along c and 17.4 along a, with a harmonic mean of 13.0."]}, "run_times": {"this_property": ["r²SCAN single point with band energies (8 atoms, 480 k-points, bands at 140 k-points): 18 s on 4 vCPUs (AMD EPYC).", "r²SCAN single point with band energies, 7 runs (8 atoms, 480 k-points): from 8 s (bands at 330 k-points) to 17 s (bands at 1,139 k-points) on 16 vCPUs (AMD EPYC), summing to 90 s.", "BoltzTraP2, band interpolation and Boltzmann transport, 4 runs (8 atoms, 5 bands): from 4 s (140 irreducible k-points) to 30 s (2,277 irreducible k-points) on 4 vCPUs (AMD EPYC), summing to 44 s.", "Together these used 28 vCPU-minutes."]}}